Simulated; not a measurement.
{"defect": "a dangling bond on Si, backed by three Si (a centre of the Pb family)", "passivant": "As in place of the Si", "place": "0.9 Å into the Si from interface 1, Si(001) under Si₄O₅N₂", "stack": "Si₄O₅N₂ on Si(001)", "series": ["one dangling bond's passivants (at H119, a dangling bond on Si, backed by three Si (a centre of the Pb family)) in a stack of Si₄O₅N₂ on Si(001), by the passivant", "As in place of the Si on the dangling bonds in a stack of Si₄O₅N₂ on Si(001)"], "model": "The clean cell has 236 atoms and is 11.5 × 11.5 Å in the plane. It repeats 18 Å of Si and 11 Å of amorphous Si₄O₅N₂, with no vacuum. In the plane the Si has r²SCAN's lattice constant (a = 5.444 Å). The film is one small, fully bonded network of about 2.4 g/cm³, which stands in for the glass. The channel's atoms with one, two and three bonds to O or N number 4, 4 and 1 at interface 1, and 4, 5 and 3 at interface 2. The cell is one of 48 networks that were annealed by switching bonds under a model of springs, with six H atoms on chosen sorts of site. The learned potential PET-MAD relaxed the lowest, and r²SCAN chose among eight for a low energy, a clean gap, a small field in the channel and a usual density. The cell was aged until 47 anneals and pushes with PET-MAD proposed nothing that r²SCAN put 0.01 eV lower. r²SCAN then relaxed its atoms and its period. A real interface has many local structures, and this is only one.", "method": "Plane-wave PAW DFT in our DFT code, with waves that fade out about a cutoff of 510 eV and end at 561, the one k-point (¼, ¼, ¼) and 0.01 eV of Gaussian smearing. The meta-GGA r²SCAN and the screened hybrid HSE06 each relaxed all the atoms, at a fixed lattice. The learned potential PET-MAD, which knows no charge, relaxed 10 starts of the bare defect and 17 with the passivant, and proposed their forms. Rough neutral single points, and then the relaxed states' orbitals, suggested which charges could be stable with the Fermi level between about -1.6 and 2.7 eV on HSE06's scale below. No charge past ±4 was tried, nor past ±2 in a cell that differs from the clean one only by an O atom or an added H. r²SCAN relaxed the likeliest forms, and any that were built by rule, with the charge +1, 0 or −1 when bare and 0, −1 or −2 with the passivant. HSE06 relaxed the lowest of them, and further starts. Each charge's lowest state was then solved again with a free spin and a search for lower electronic states. A charge counts only if it stays at the defect, and its periodic images are removed by this study's own solution of Komsa and Pasquarello's model for layered dielectrics. The single points are only of the charges that HSE06 holds. So small a cell can't show a shallow level. A layer's band edges are calculated apart, in the same functional on a k-mesh, and lined up by the potential at its inner atoms. They are the bulk material's, and lack a thin layer's confinement, though a monolayer's are those of the lone sheet. A crystal's have r²SCAN's shift from spin–orbit coupling, which nothing else has, and a glass's lie in the tails of its bands. No energy has vibrations or temperature.", "known_errors": "Against 10 measured activation energies of H₂'s reaction with dangling bonds and of the H's loss, with zero-point terms, HSE06 was 0.35 eV off on average (16% of their size). That missed our marks, but beat predicting no change between like cases. The others' mean misses were: HISS 0.36 eV (17%), r²SCAN 0.39 eV (18%). At the Si and Ge of a channel, its barriers counted from H₂ in the gas were on average 0.33 eV too low (21%), and its energies to free an H atom 0.48 eV too high (18%). Some of the measured barriers count from H₂ dissolved in the oxide, which could move that first error by 0.1 eV (6%) either way. Those are all in Si, SiGe, SiC or SiO₂, and no other material's, passivant's or step's energy was checked. r²SCAN's anharmonic X–H stretches were on average 2.6% from 12 measured ones, some of them on free surfaces. That failed our check, as it did no better between like cases than predicting no change. Against 10 measured levels of dangling bonds at Si and SiC under SiO₂, HSE06 was 0.58 eV off on average (28% of the gap). That failed our check, as it did no better between like cases than predicting no change. On Si its +1/0 levels were on average 0.31 eV too low (28%), and its 0/−1 levels 0.13 eV too high (12%). On SiC those of a C adatom over a second-layer C, which may not be the measured centre, were 2.01 eV too high (62%). Against 46 measured levels of main-group defects in bulk crystals, placed in the middle of such stacks' channels, HSE06 gave a value for 43, and was 0.13 eV off on average (7% of the gap). That missed our marks, but beat predicting no change between like cases. Against 24 measured levels of transition metals placed likewise, HSE06 was 0.18 eV off on average (13% of the gap). That passed our check. Against 9 measured levels in insulators, which are less surely assigned, HSE06 gave a value for 7, and was 0.54 eV off on average (8% of the insulator's calculated gap), mostly too low. That missed our marks, but beat predicting no change between like cases. Against 36 measured valence offsets at insulators, HSE06 was 0.73 eV off on average (36% of their size), mostly too low. That missed our marks, but beat predicting no change between like cases. HSE06's isotropic hyperfine couplings were a median of 22% from 9 measured ones. That missed our marks, but beat predicting no change between like cases. A 4×4 k-mesh moved r²SCAN's formation energies of seven defects by up to 0.03 eV (about 1%) in a stack on Si that is 12 Å wide, and a Si vacancy's by 0.18 eV (about 5%) in one of 11 Å. The search for forms had one round unless the method says two, and it can miss a lower one, above all in a glass. After one round, a harder search put some charge over 0.1 eV lower in r²SCAN in 18 of 70 random defects, by 0.55 eV on average (19% of those formation energies) and up to 1.3. After two, a third round did so in 8 of 50 others, by 0.47 eV on average (23% of those formation energies) and up to 1.0. A state with fewer than two unpaired electrons had our DFT code's light search for lower electronic states, and its standard one lowered none of 180 such states. In 139 defects, VASP's r²SCAN levels on the same structures differed by 0.02 eV on average (0.8% of the first layer's HSE06 gap). In 73 cases drawn at random, a wider search from another seed found a passivated form over 0.1 eV lower in r²SCAN for 21, by up to 3.44 eV (74% of its binding energy). In 69 cases, VASP's r²SCAN binding energy on the same structures differed by 0.03 eV on average (0.5%).", "notes": ["Bare: At a level outside the gap of Si, one of the two charges would in time give its carrier to those bands. It stays at the defect here, since this thin cell's gap is wider or its own atoms hold it.", "With the passivant: Other charges were tried only in r²SCAN, which gave none that HSE06 took up. This cell can't show a shallow level."], "conventions": "Edges, levels and orbitals count from each functional's own valence edge of Si, where that layer comes nearest to the bare defect. A built-in field makes that edge vary with depth, which moves any energy that changes the charge. A binding energy is what it takes to remove the passivant, and a reaction energy is negative where passivation gives energy off. A solid element has its r²SCAN structure, with rVV10 for As, a dense k-mesh, and no spin unless it's Cr, Mn, Fe, Co or Ni. An energy at an edge or at mid-gap has the Fermi level there in Si, and each defect in its lowest held charge. Atoms keep their numbers in the clean stack, added ones follow those, and z runs across the layers. Each near atom is at its periodic image nearest the defect, so a bond may cross the cell's edge. An IAO charge is an atom's charge in our DFT code's intrinsic atomic orbitals.", "band_edges_eV": {"HSE06": {"Si": {"valence": 0.0, "conduction": 1.13}, "amorphous Si₄O₅N₂": {"valence": -2.5, "conduction": 3.51}}, "HISS": {"Si": {"valence": 0.0, "conduction": 1.41}, "amorphous Si₄O₅N₂": {"valence": -2.82, "conduction": 4.04}}, "TASK": {"Si": {"valence": 0.0, "conduction": 1.0}, "amorphous Si₄O₅N₂": {"valence": -2.38, "conduction": 4.25}}, "r²SCAN": {"Si": {"valence": 0.0, "conduction": 0.76}, "amorphous Si₄O₅N₂": {"valence": -2.1, "conduction": 2.94}}, "G₀W₀ from HSE06, in the bulk crystal, on HSE06's scale, with no like correction to the defect's levels": {"known_error": "G₀W₀'s edges aren't shown to be better than the hybrids'. It has no vertex terms or vibrations, its gap of Si is 1.41 eV, or 26% over the 1.12 measured at room temperature, and a start from r²SCAN made seven crystals' gaps 6 to 15% narrower.", "Si": {"valence": -0.55, "conduction": 0.86}}}, "reaction_energy_at_mid-gap_eV": {"exchanging atoms with grey As and Si": {"HSE06": -1.2, "HISS": -1.27, "r²SCAN": -1.15}}, "effect on the gap of Si": {"bare, it has a deep level in the gap; with the passivant, it is neutral across the gap": ["HSE06"], "bare, it is neutral across the gap; with the passivant, it is neutral across the gap": ["HISS", "r²SCAN"]}, "lowest_held_charges_as_the_Fermi_level_rises_through_that_gap": {"bare": {"HSE06": ["0", "−1"], "HISS": ["0"], "TASK": ["0", "−1"], "r²SCAN": ["0"]}, "passivated": {"HSE06": ["0"], "HISS": ["0"], "r²SCAN": ["0"]}}, "charge_transition_levels_eV": {"bare": {"+1/0": {"HSE06": -0.16, "HISS": -0.07, "TASK": -0.35}, "0/−1": {"HSE06": 1.08, "HISS": 1.42, "TASK": 0.94, "r²SCAN": 0.83}}, "passivated": "No deep level was found."}, "agreement_of_the_functionals": {"all_give_the_reaction_with_the_elements_one_sign": true, "all_give_one_effect_on_the_gap": false}, "bare_at_mid-gap_in_HSE06": [{"charge": "0", "net_spin_moment_mu_B": 1, "atoms": [{"atom": "Si112", "bonds_angstrom": {"Si103": 2.292, "Si104": 2.311, "Si118": 2.33}, "bond_angles_degrees": [116.6, 119.2, 124.2], "iao_charge": -0.13, "iao_charge_in_the_clean_stack": -0.01}], "largest_move_of_a_host_atom_angstrom": {"within 5 Å": 0.31, "beyond": 0.02}, "hirshfeld_spins": {"Si112": 0.58}, "hyperfine_couplings_MHz": [{"atom": "Si112", "isotope": "Si-29", "isotropic": -100.7, "principal_values": [-250.7, -26.3, -25.3]}, {"atom": "Si94", "isotope": "Si-29", "isotropic": -36.2, "principal_values": [-42.1, -33.6, -32.9]}, {"atom": "Si118", "isotope": "Si-29", "isotropic": 35.6, "principal_values": [32.3, 34.5, 40.0]}, {"atom": "Si93", "isotope": "Si-29", "isotropic": -33.9, "principal_values": [-39.4, -31.3, -30.8]}], "localised_orbitals": [{"eV": -0.19, "spin": "up", "filling": 1.0, "share_on_the_near_atoms": 0.6, "largest_shares": {"Si112": 0.35}}, {"eV": 1.33, "spin": "down", "filling": 0.0, "share_on_the_near_atoms": 0.54, "largest_shares": {"Si112": 0.3}}], "included_correction_for_periodic_images_eV": 0.0}], "passivated_in_HSE06": [{"charge": "0", "net_spin_moment_mu_B": 0, "atoms": [{"atom": "As237", "bonds_angstrom": {"Si103": 2.344, "Si104": 2.359, "Si118": 2.366}, "bond_angles_degrees": [109.8, 115.1, 117.8], "iao_charge": -0.3}], "new_bonds_angstrom": {"Si103–As237": 2.34, "Si104–As237": 2.36, "Si118–As237": 2.37}, "largest_move_of_a_host_atom_angstrom": {"within 5 Å": 0.06, "beyond": 0.03}, "included_correction_for_periodic_images_eV": 0.0, "near_atoms_angstrom": {"As237": [0.0, 0.0, 0.0], "Si103": [-1.9, -0.67, -1.2], "Si104": [1.95, -0.56, -1.21], "Si118": [0.08, -0.5, 2.31], "N139": [1.79, -0.56, 2.55], "N134": [-0.73, 1.02, 2.92], "Si93": [-1.95, 1.25, -2.6], "O213": [-3.08, 0.65, 1.52], "Si97": [1.92, 1.34, -2.61], "O222": [0.2, 3.23, 1.5], "N129": [-0.59, -2.01, 2.97], "Si117": [-3.62, -0.5, 0.45], "Si113": [3.81, -0.5, 0.27], "Si109": [-0.06, 3.88, 0.01], "Si100": [-2.02, 3.15, -1.21], "Si180": [0.15, 2.58, 2.99], "Si157": [-2.45, 0.85, 3.02]}}], "charges_tried_and_not_held_with_the_passivant": {"r²SCAN": {"−1": "an electron lay in the stack's own empty states, wholly or in part", "−2": "an electron lay in the stack's own empty states, wholly or in part"}}, "run_times": ["r²SCAN relaxation in our DFT code, 7 runs (235 to 236 atoms): 60 to 210 s each on 16 vCPUs (AMD EPYC).", "search of the defect's forms with the learned potential PET-MAD, 2 runs (235 atoms): 271 to 318 s each on 16 vCPUs (Intel Xeon).", "r²SCAN single point with a search for lower states in our DFT code, 7 runs (235 to 236 atoms): 84 to 299 s each on 16 vCPUs (AMD EPYC).", "r²SCAN rough single points on the proposed forms in our DFT code, 3 runs (235 atoms): 48 to 85 s each on 16 vCPUs (AMD EPYC, Intel Xeon).", "HSE06 relaxation in our DFT code (236 atoms): 245 s on 16 vCPUs (AMD EPYC).", "HSE06 single point with a search for lower states in our DFT code, 4 runs (235 to 236 atoms): 29 to 34 s each on one H200.", "HSE06 relaxation in our DFT code, 3 runs (235 atoms): 13 to 20 s each on one H200.", "HISS single point with a search for lower states in our DFT code, 3 runs (235 to 236 atoms): 48 to 75 s each on one H200.", "HISS single point with a search for lower states in our DFT code, 2 runs (235 atoms): 46 to 53 s each on one H100.", "TASK single point with a search for lower states in our DFT code, 4 runs (235 to 236 atoms): 90 to 273 s each on 16 vCPUs (AMD EPYC).", "r²SCAN relaxation in our DFT code, 4 runs (235 atoms): 11 to 14 s each on one H100.", "r²SCAN single point with a search for lower states in our DFT code (235 atoms): 11 s on one H100.", "HSE06 relaxation in our DFT code (235 atoms): 17 s on one H100.", "HSE06 single point with a search for lower states in our DFT code (235 atoms): 30 s on one H100."]}